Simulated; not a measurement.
{"formula": "TlBr", "space_group": "Pm-3m", "property": "the electronic and static permittivities, Born charges and optical vibrations at Γ", "method": {"name": "the dielectric response, starting from the crystal as relaxed in r²SCAN+D4", "program": "our DFT code", "run_in": "r²SCAN+D4", "as_run": ["Our DFT code calculated the response to a field by perturbation theory in r²SCAN, and the vibrations at Γ from displacements in r²SCAN+D4, for the relaxed crystal."], "by_quantity": ["birefringence: r²SCAN, of the electrons alone, at long wavelengths; in size", "electronic permittivity: r²SCAN", "refractive index: r²SCAN, of the electrons alone, at long wavelengths"], "in_general": "Perturbation theory gives the electronic permittivity and, except in most magnets, the Born charges. Where it can't take the ground state's functional, another stands in. Harmonic vibrations give the ions' part. Against measurements, r²SCAN's electronic permittivity was typically 5% off (HSE06's 2%), at worst 31% high or 66% low, and the top frequency 3%. Across 120 crystals, r²SCAN's static permittivity was typically 4% off below 20, and 21% above. Our DFT code gives the electrons' response and force constants. A repeat uses VASP. Our own scripts take slopes where runs give only forces or Berry phases, impose symmetry and sum rules, find the modes, and apply Gonze and Lee's formulas."}, "notes": ["Our DFT code calculated the response to a field by perturbation theory in r²SCAN, and the vibrations at Γ from displacements in r²SCAN+D4, for the relaxed crystal."], "values": {"electronic_permittivity": "5.47 (in r²SCAN)", "static_permittivity": 54.3, "refractive_index": "2.339 (in r²SCAN)", "birefringence": "0 (in r²SCAN)", "lowest_optical_vibration_at_Γ_in_cm⁻¹": 35, "highest_vibration_at_Γ_without_the_longitudinal_shift_in_cm⁻¹": 35, "highest_vibration_at_Γ_with_the_longitudinal_shift_in_cm⁻¹": 109}, "structure": {"cell": {"a": 3.991}, "sites": [["Tl", "1a", 0, 0, 0], ["Br", "1b", 0.5, 0.5, 0.5]], "relaxed_in": "r²SCAN+D4", "starting_structure": "a measured one from the Crystallography Open Database"}, "notes_on_the_results": {"notes": ["Electronic permittivity ε∞, with the ions held: 5.47. Well below the gap and above the vibrations, the mean gives a refractive index of 2.339.", "Born charges in e, as means over directions: Tl +2.09, Br −2.09.", "Static permittivity, with the ions free and the cell held: 54.3. The ions' part comes from the vibration at 35 cm⁻¹, whose kinetic energy is 72% Br and 28% Tl.", "Optical vibrations at Γ, without the longitudinal shift, in cm⁻¹: 35* (×3). Those marked * are infrared-active. With the field that a long polar wave brings, the highest frequency in any direction is 109 cm⁻¹."]}, "run_times": {"this_calculation": ["Our DFT code, r²SCAN+D4 finite-difference Γ-point phonons with their ground state (2 atoms, 256 k-points): 3 s on 4 vCPUs (Intel Xeon).", "Our DFT code, r²SCAN DFPT permittivity and Born charges with their ground state (2 atoms, 256 k-points, 256-point k-mesh for the field's response in a reduced basis): 17 s on 4 vCPUs (Intel Xeon).", "Together these used 80 vCPU-seconds."]}}